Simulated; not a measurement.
{"material": "amorphous SiO₂/largely crystalline HfO₂ with an oxide layer of 50% Ce and 50% Sr", "family": "dipole layers between amorphous silica and largely crystalline hafnia", "design": {"dopant": "Sr", "codopant": "Ce", "share": 50}, "added_cations_1e14_per_cm2": {"Ce": 3.63, "Sr": 3.63}, "method": "Learned potentials made this structure. NEP89 quenched the two films, and PET-MAD relaxed them, and then, with every mass set to 25 u, melted the middle of the stack at 5000 K, held it at 3200 K for 4.5 ps, cooled it to 1400 K in 9 ps and then to 100 K, and relaxed it. r²SCAN at 500 eV (PAW, Γ point, dipole correction) then relaxed it for up to 12 steps, towards 0.12 eV/Å. Atoms tagged 0 stayed where the potentials put them, and those tagged 2 moved as one body. The undoped stacks' and crystalline oxides' values were calculated beforehand in the DFT code, with the same PAW files. A threshold shift is the vacuum step of a blank, which is the same stack with a layer of HfO₂, less this stack's.", "check_against_measurements": "This method missed its check: for six elements, differences between mean shifts were 0.32 V off, where 0.25 was allowed and predicting no change gives 0.44. That supports a large change's direction, and not its size. The other quantities are unchecked. No measured shift was compared for Ce. Measured with Sr alone, in other stacks: the most negative of five caps of unknown dose (Kirsch et al., Applied Physics Letters, 2008), whose shifts were 0.25 to 0.6 V in size (Sivasubramani et al., VLSI Symposium 2007).", "limits": "There is no silicon channel, gate metal or fixed charge, and the layer was put at the interface by hand. The potentials have no explicit long-range electrostatics. PET-MAD's energies favour large dipoles more than r²SCAN's do, so it probably exaggerates differences between layers. The slab's free faces can set its gap. The melt's height is fixed by an assumed volume for each oxide, which the added thickness mostly repeats.", "note": "This is one small glass. Its step scatters from glass to glass by 0.6 to 1.2 V, depending on the layer, so only the mean of many is a prediction. A state's shares are as the DFT code divides it among the atoms, and another division would give other shares.", "zero_of_the_shifts": "The blank only adds HfO₂ to HfO₂, which should shift nothing, yet its vacuum step lies 0.26 ± 0.05 V from that of the stack with no layer, for an unknown cause. So the zero of these shifts is unsure by about that much, and those from the blank were mostly more negative than the measured ones.", "threshold_shift_of_all_cells_V": {"mean": -0.709, "standard_error": 0.071, "cells": 123, "mean_from_the_stack_with_no_layer": -0.44}, "r2SCAN": {"vacuum_step_hafnia_less_silica_eV": 0.296, "slab_gap_eV": 0.683, "highest_filled_state_shares": {"O": 0.93, "Si": 0.0, "Hf": 0.0, "Ce": 0.01, "Sr": 0.06}, "lowest_empty_state_shares": {"O": 0.04, "Si": 0.0, "Hf": 0.0, "Ce": 0.96, "Sr": 0.0}, "threshold_shift_V": -1.18, "largest_force_left_eV_per_angstrom": 0.112, "dopants": {"Ce": {"effective_coordination_number": 4.5, "oxygen_bond_angstrom": 2.184, "share_of_its_oxygens_on_Si": 0.44, "share_of_its_oxygens_on_Hf": 0.44}, "Sr": {"effective_coordination_number": 4.22, "oxygen_bond_angstrom": 2.516, "share_of_its_oxygens_on_Si": 0.27, "share_of_its_oxygens_on_Hf": 0.67}}, "Si_O_Si_bridges": 43, "oxygens_on_one_Si": 10, "O_O_bonds": 0}, "structure_from_the_learned_potentials": {"cell_angstrom": [10.5, 10.5, 29.0], "elements": "O Si O O O O Si O O O Si O O Si O O Si Si Si O O Si O O O Si Si O Si O O O Si O O Si Si O O Si O Si O Si O O O O Si Si O O Si O O Si O O Si O O O O O O O Si O O O Si O O O Hf O O O O O Hf O O Hf O O Hf O O O Hf O O O Hf O O O Hf O Hf O O O O O O O O O O O Hf O O Hf Hf Hf O O Hf O O Hf Hf Hf Hf Hf Hf Hf O O O Hf Hf Hf O O O O O O Hf O Ce O Sr O O O Sr O Ce O O O Sr Ce O O O Ce O Sr", "tags": "01001000101100110111010010110011010010011000100000010010000101110110111111221222111211221221211221211122211212222211212222212122211111112111121211111111111111111111", "positions_angstrom": [[7.891, 5.193, 6.204], [9.223, 1.863, 10.36], [6.822, 0.282, 7.934], [1.609, 0.13, 7.885], [2.681, 3.444, 11.925], [0.536, 1.276, 5.763], [8.693, 3.921, 6.869], [8.406, 7.182, 7.906], [1.02, 7.771, 11.882], [0.491, 7.145, 7.798], [8.855, 4.718, 9.968], [7.762, 1.858, 9.733], [2.058, 3.404, 5.255], [9.74, 7.282, 8.844], [9.76, 6.082, 9.975], [7.149, 9.246, 9.908], [4.563, 2.6, 8.143], [2.542, 7.815, 11.33], [9.475, 8.463, 15.613], [5.211, 6.394, 9.622], [5.439, 8.671, 7.638], [2.958, 2.054, 12.881], [3.94, 5.146, 5.116], [1.858, 6.798, 5.525], [9.429, 9.313, 14.212], [4.308, 0.776, 5.814], [5.983, 5.744, 10.919], [2.842, 9.45, 11.424], [6.03, 9.64, 8.788], [7.02, 7.79, 5.732], [3.948, 1.177, 11.893], [5.004, 4.498, 11.425], [7.302, 1.797, 8.2], [9.724, 8.773, 9.492], [4.41, 7.724, 5.37], [0.564, 7.515, 6.202], [8.654, 9.382, 10.56], [9.622, 7.086, 5.574], [4.414, 2.258, 5.066], [3.654, 3.902, 10.699], [9.252, 0.398, 11.125], [1.221, 1.483, 8.687], [6.127, 2.892, 8.241], [3.434, 6.524, 5.852], [3.37, 6.776, 12.24], [3.928, 3.719, 7.188], [5.436, 10.142, 5.457], [4.317, 1.161, 7.406], [8.194, 6.815, 6.325], [3.628, 3.622, 5.6], [8.135, 2.38, 6.916], [9.904, 9.588, 16.68], [0.884, 2.815, 6.184], [3.536, 6.479, 7.462], [10.213, 1.644, 9.125], [1.424, 10.497, 6.263], [8.848, 4.271, 8.429], [2.868, 0.084, 5.526], [5.616, 8.594, 6.021], [9.446, 3.427, 10.875], [0.703, 9.109, 5.944], [6.214, 6.64, 12.231], [7.681, 5.909, 17.977], [4.733, 10.231, 9.687], [10.112, 3.799, 6.095], [4.041, 2.709, 9.66], [3.653, 6.365, 9.071], [1.507, 2.741, 7.7], [2.994, 5.013, 9.722], [8.693, 8.517, 11.874], [3.482, 0.252, 10.634], [2.801, 7.561, 9.738], [4.699, 0.679, 18.307], [0.327, 4.082, 15.157], [10.023, 0.614, 22.405], [8.275, 9.998, 22.118], [8.068, 8.994, 19.403], [6.523, 9.676, 23.93], [8.274, 7.274, 21.926], [8.271, 2.024, 21.918], [6.261, 4.354, 17.576], [2.933, 5.942, 20.232], [8.274, 0.852, 18.3], [4.772, 8.528, 23.507], [6.519, 6.229, 20.357], [3.632, 2.465, 14.274], [1.272, 8.53, 23.511], [1.271, 4.751, 22.12], [1.74, 9.011, 14.505], [4.772, 9.999, 22.115], [8.272, 3.275, 23.504], [9.855, 3.289, 19.407], [8.273, 4.749, 22.118], [5.701, 5.489, 15.726], [6.564, 10.219, 18.538], [3.024, 1.983, 23.874], [3.027, 7.234, 23.883], [4.69, 5.978, 18.141], [6.522, 5.863, 22.409], [4.433, 3.384, 17.918], [2.993, 4.718, 18.512], [6.588, 3.289, 19.393], [4.77, 4.75, 22.119], [6.519, 7.235, 23.878], [6.521, 1.983, 23.872], [3.155, 8.952, 17.004], [10.012, 0.831, 20.259], [4.768, 7.275, 21.923], [3.052, 0.854, 20.285], [4.77, 2.024, 21.918], [10.019, 1.982, 23.877], [1.272, 10.0, 22.118], [3.022, 0.614, 22.403], [1.269, 7.277, 21.928], [1.355, 0.923, 18.124], [1.145, 2.293, 19.611], [8.274, 8.527, 23.509], [4.714, 7.096, 19.843], [3.021, 9.676, 23.931], [1.269, 2.027, 21.921], [4.771, 3.275, 23.504], [10.024, 9.674, 23.934], [10.02, 7.232, 23.886], [9.798, 9.834, 18.649], [10.022, 5.865, 22.412], [1.223, 7.308, 19.696], [1.27, 3.277, 23.506], [6.524, 0.612, 22.403], [3.021, 5.865, 22.411], [8.293, 2.19, 19.811], [2.966, 3.33, 20.007], [3.206, 8.424, 19.827], [6.438, 0.869, 20.293], [8.343, 6.963, 19.644], [2.858, 10.052, 18.684], [4.705, 2.185, 19.717], [6.521, 4.423, 23.932], [9.966, 7.683, 18.528], [10.074, 6.084, 20.331], [1.053, 9.284, 19.44], [6.963, 3.026, 16.467], [10.022, 4.422, 23.934], [2.022, 7.653, 16.05], [3.02, 4.423, 23.934], [4.634, 5.895, 13.874], [1.465, 3.609, 17.931], [0.854, 5.501, 13.496], [0.046, 7.213, 15.599], [1.543, 1.288, 13.15], [6.505, 10.467, 13.532], [5.66, 1.36, 15.419], [5.254, 7.816, 14.575], [5.997, 7.569, 16.626], [2.167, 1.088, 9.995], [5.681, 8.415, 18.73], [6.423, 9.734, 16.597], [1.502, 2.237, 15.808], [0.673, 9.703, 12.955], [7.381, 5.075, 10.458], [7.996, 7.765, 15.564], [2.798, 6.192, 14.998], [7.138, 8.701, 13.47], [1.796, 6.44, 17.869], [10.062, 5.078, 17.163]]}, "structure_after_r2SCAN": {"cell_angstrom": [10.5, 10.5, 29.0], "elements": "O Si O O O O Si O O O Si O O Si O O Si Si Si O O Si O O O Si Si O Si O O O Si O O Si Si O O Si O Si O Si O O O O Si Si O O Si O O Si O O Si O O O O O O O Si O O O Si O O O Hf O O O O O Hf O O Hf O O Hf O O O Hf O O O Hf O O O Hf O Hf O O O O O O O O O O O Hf O O Hf Hf Hf O O Hf O O Hf Hf Hf Hf Hf Hf Hf O O O Hf Hf Hf O O O O O O Hf O Ce O Sr O O O Sr O Ce O O O Sr Ce O O O Ce O Sr", "tags": "01001000101100110111010010110011010010011000100000010010000101110110111111221222111211221221211221211122211212222211212222212122211111112111121211111111111111111111", "positions_angstrom": [[7.891, 5.193, 6.204], [9.215, 1.866, 10.358], [6.822, 0.282, 7.934], [1.609, 0.13, 7.885], [2.655, 3.494, 11.867], [0.536, 1.276, 5.763], [8.693, 3.921, 6.869], [8.406, 7.182, 7.906], [0.96, 7.857, 11.742], [0.491, 7.145, 7.798], [8.848, 4.722, 9.966], [7.758, 1.867, 9.727], [2.058, 3.404, 5.255], [9.74, 7.282, 8.844], [9.768, 6.079, 9.966], [7.14, 9.233, 9.905], [4.563, 2.6, 8.143], [2.494, 7.882, 11.253], [9.328, 8.67, 15.481], [5.217, 6.427, 9.589], [5.439, 8.671, 7.638], [2.896, 2.117, 12.832], [3.94, 5.146, 5.116], [1.858, 6.798, 5.525], [9.303, 9.545, 14.092], [4.308, 0.776, 5.814], [5.979, 5.786, 10.899], [2.862, 9.486, 11.408], [6.03, 9.64, 8.788], [7.02, 7.79, 5.732], [3.926, 1.229, 11.887], [4.998, 4.54, 11.394], [7.302, 1.797, 8.2], [9.711, 8.784, 9.465], [4.41, 7.724, 5.37], [0.564, 7.515, 6.202], [8.644, 9.357, 10.556], [9.622, 7.086, 5.574], [4.414, 2.258, 5.066], [3.65, 3.948, 10.672], [9.226, 0.39, 11.106], [1.221, 1.483, 8.687], [6.127, 2.892, 8.241], [3.434, 6.524, 5.852], [3.279, 6.8, 12.14], [3.928, 3.719, 7.188], [5.436, 10.142, 5.457], [4.317, 1.161, 7.406], [8.194, 6.815, 6.325], [3.628, 3.622, 5.6], [8.135, 2.38, 6.916], [9.766, 9.787, 16.547], [0.884, 2.815, 6.184], [3.536, 6.479, 7.462], [10.211, 1.643, 9.124], [1.424, 10.497, 6.263], [8.848, 4.271, 8.429], [2.868, 0.084, 5.526], [5.616, 8.594, 6.021], [9.43, 3.429, 10.871], [0.703, 9.109, 5.944], [6.172, 6.726, 12.179], [7.408, 6.179, 17.831], [4.749, 10.263, 9.691], [10.112, 3.799, 6.095], [4.036, 2.738, 9.651], [3.655, 6.404, 9.064], [1.507, 2.741, 7.7], [2.987, 5.057, 9.699], [8.669, 8.488, 11.858], [3.489, 0.29, 10.633], [2.807, 7.634, 9.669], [4.447, 0.863, 18.177], [0.139, 4.24, 15.0], [9.747, 0.814, 22.264], [8.0, 10.198, 21.978], [7.816, 9.197, 19.273], [6.248, 9.876, 23.789], [7.998, 7.475, 21.785], [7.995, 2.225, 21.778], [6.039, 4.563, 17.521], [2.664, 6.13, 20.084], [8.012, 1.042, 18.15], [4.497, 8.729, 23.366], [6.252, 6.414, 20.205], [3.525, 2.552, 14.234], [0.996, 8.731, 23.37], [0.996, 4.952, 21.98], [1.627, 9.111, 14.372], [4.496, 10.199, 21.975], [7.996, 3.476, 23.364], [9.592, 3.482, 19.25], [7.997, 4.95, 21.978], [5.544, 5.677, 15.644], [6.311, 10.41, 18.443], [2.748, 2.184, 23.734], [2.751, 7.435, 23.742], [4.427, 6.181, 17.986], [6.247, 6.064, 22.269], [4.212, 3.578, 17.796], [2.744, 4.894, 18.374], [6.342, 3.491, 19.299], [4.494, 4.951, 21.979], [6.244, 7.436, 23.737], [6.246, 2.184, 23.732], [2.929, 9.124, 16.878], [9.748, 1.03, 20.11], [4.493, 7.476, 21.782], [2.782, 1.049, 20.138], [4.494, 2.225, 21.778], [9.743, 2.182, 23.737], [0.996, 10.2, 21.977], [2.746, 0.814, 22.263], [0.993, 7.478, 21.788], [1.095, 1.108, 17.99], [0.886, 2.478, 19.481], [7.998, 8.728, 23.368], [4.445, 7.28, 19.707], [2.745, 9.877, 23.79], [0.993, 2.227, 21.78], [4.495, 3.476, 23.364], [9.748, 9.875, 23.793], [9.744, 7.433, 23.746], [9.559, 10.032, 18.512], [9.746, 6.066, 22.272], [0.96, 7.502, 19.574], [0.995, 3.478, 23.366], [6.248, 0.813, 22.262], [2.745, 6.066, 22.271], [8.047, 2.377, 19.678], [2.709, 3.523, 19.868], [2.944, 8.606, 19.67], [6.174, 1.066, 20.153], [8.084, 7.181, 19.542], [2.6, 10.246, 18.559], [4.444, 2.374, 19.591], [6.246, 4.624, 23.792], [9.709, 7.896, 18.403], [9.803, 6.278, 20.187], [0.802, 9.482, 19.326], [6.86, 3.318, 16.39], [9.746, 4.623, 23.794], [1.843, 7.771, 15.981], [2.745, 4.624, 23.794], [4.539, 6.032, 13.815], [1.222, 3.787, 17.784], [0.728, 5.677, 13.4], [-0.128, 7.402, 15.449], [1.47, 1.363, 13.034], [6.479, 10.701, 13.403], [5.614, 1.569, 15.322], [5.159, 7.98, 14.434], [5.842, 7.767, 16.547], [2.171, 1.105, 9.984], [5.44, 8.602, 18.608], [6.229, 9.919, 16.481], [1.279, 2.384, 15.708], [0.571, 9.789, 12.847], [7.382, 5.107, 10.458], [7.842, 7.989, 15.422], [2.682, 6.347, 14.931], [7.002, 8.894, 13.374], [1.534, 6.614, 17.734], [9.787, 5.203, 16.999]]}, "run_times": ["melt and quench of 2 cells with the learned potential PET-MAD, 64 runs (164 atoms): 2,319 to 6,924 s each on 4 vCPUs (AMD EPYC, Intel Xeon).", "r²SCAN relaxation, 128 runs (164 atoms): 512 to 8,379 s each on 16 vCPUs (AMD EPYC, Intel Xeon).", "HSE06 single point, 4 runs (164 atoms): 915 to 1,430 s each on 16 vCPUs (Intel Xeon)."]}